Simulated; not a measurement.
{"material": "amorphous SiO₂/largely crystalline HfO₂ with an oxide layer of 50% Mg and 50% Sc, at 10.9×10¹⁴ cations/cm²", "family": "thinner and thicker dipole layers between amorphous silica and largely crystalline hafnia", "design": {"dopant": "Sc", "codopant": "Mg", "share": 50, "cations": 12}, "added_cations_1e14_per_cm2": {"Mg": 5.44, "Sc": 5.44}, "method": "Learned potentials made this structure. NEP89 quenched the two films, and PET-MAD relaxed them, and then, with every mass set to 25 u, melted the middle of the stack at 5000 K, held it at 3200 K for 4.5 ps, cooled it to 1400 K in 9 ps and then to 100 K, and relaxed it. r²SCAN at 500 eV (PAW, Γ point, dipole correction) then relaxed it for up to 12 steps, towards 0.12 eV/Å. Atoms tagged 0 stayed where the potentials put them, and those tagged 2 moved as one body. The undoped stacks' and crystalline oxides' values were calculated beforehand in the DFT code, with the same PAW files. A threshold shift is the vacuum step of a blank, which is the same stack with a layer of HfO₂, less this stack's. The blank's layer has as many cations as this one. What HSE06 adds to the blank is taken from a blank with eight. No cell was tested for whether bonds still join the silica to the hafnia.", "check_against_measurements": "At this dose the method failed its check. With La, Al and Y, mean shifts from the blank were 0.37 V off, where predicting no shift gives 0.29, though the three came out in the measured order. From the stack with no layer, which wasn't the check's zero, they were 0.20 V off. The measured values were interpolated or scaled from other doses, and the other elements and quantities are unchecked at this one. Measured with Mg alone, in other stacks: −0.2 V (Ritzenthaler et al., ICICDT 2015) and −0.5 V (Sato et al., VLSI Symposium 2008), both at unknown doses. Measured with Sc alone, in other stacks: −0.05 V for a whole film of its oxide, with fixed charge taken out (Adachi et al., ECS Transactions 11(4), 157, 2007).", "limits": "There is no silicon channel, gate metal or fixed charge, and the layer was put at the interface by hand. The potentials have no explicit long-range electrostatics. PET-MAD's energies favour large dipoles more than r²SCAN's do, so it probably exaggerates differences between layers. The slab's free faces can set its gap. The melt's height is fixed by an assumed volume for each oxide, which the added thickness mostly repeats.", "note": "This is one small glass. Its step scatters from glass to glass by 0.6 to 1.2 V, depending on the layer, so only the mean of many is a prediction. A state's shares are as the DFT code divides it among the atoms, and another division would give other shares.", "zero_of_the_shifts": "The blank only adds HfO₂ to HfO₂, which should shift nothing, yet its vacuum step lies 0.41 ± 0.05 V from that of the stack with no layer, for an unknown cause. So the zero of these shifts is unsure by about that much, and those from the blank were mostly more negative than the measured ones.", "threshold_shift_of_all_cells_V": {"mean": -0.558, "standard_error": 0.078, "cells": 127, "mean_from_the_stack_with_no_layer": -0.146}, "r2SCAN": {"vacuum_step_hafnia_less_silica_eV": -1.611, "slab_gap_eV": 4.053, "highest_filled_state_shares": {"O": 0.94, "Si": 0.03, "Hf": 0.0, "Mg": 0.02, "Sc": 0.01}, "lowest_empty_state_shares": {"O": 0.4, "Si": 0.0, "Hf": 0.56, "Mg": 0.0, "Sc": 0.04}, "threshold_shift_V": 0.526, "largest_force_left_eV_per_angstrom": 0.088, "dopants": {"Mg": {"effective_coordination_number": 4.09, "oxygen_bond_angstrom": 2.001, "share_of_its_oxygens_on_Si": 0.55, "share_of_its_oxygens_on_Hf": 0.4}, "Sc": {"effective_coordination_number": 4.56, "oxygen_bond_angstrom": 2.053, "share_of_its_oxygens_on_Si": 0.24, "share_of_its_oxygens_on_Hf": 0.52}}, "Si_O_Si_bridges": 42, "oxygens_on_one_Si": 12, "O_O_bonds": 0}, "structure_from_the_learned_potentials": {"cell_angstrom": [10.5, 10.5, 29.0], "elements": "O O O Si O O Si O O Si Si Si O O Si Si O Si O Si O Si Si Si O O Si O Si O O O Si Si O O Si O O Si O O Si O O O O O O O O O O Si O Si Si O O Si O O O O O O O O Si O O O O O O O Hf Hf Hf Hf Hf Hf O Hf O Hf O O O O Hf O Hf O O O Hf O O Hf O O O O O O Hf Hf O O O O Hf Hf O O O O O O O O O O Hf O O O O O Hf Hf Hf Hf O Hf O Hf O O O O O Hf Mg O O O Mg O Sc Mg O Mg O Mg O O Sc O O O Sc O O Sc Sc O Mg O Sc", "tags": "100100001000001110111101111100100010100001000010111100110001100001110101211222212111111212221122221122111111212121212111212221212211222212121221111111111111111111111111111", "positions_angstrom": [[10.277, 10.343, 16.146], [1.394, 6.51, 7.41], [8.62, 4.161, 5.152], [0.577, 6.597, 10.98], [8.257, 10.079, 8.692], [5.277, 7.773, 5.624], [3.845, 8.242, 6.192], [9.301, 0.424, 6.591], [5.003, 8.385, 10.061], [4.896, 7.31, 8.903], [1.675, 0.043, 8.778], [8.517, 4.153, 8.28], [9.757, 8.275, 7.324], [2.667, 0.768, 7.741], [8.117, 10.35, 10.333], [7.103, 2.562, 11.062], [5.75, 2.283, 12.02], [6.628, 7.547, 6.478], [4.316, 6.02, 9.742], [2.656, 0.26, 11.825], [4.095, 2.104, 9.931], [5.899, 7.697, 14.072], [4.367, 3.67, 6.195], [5.44, 9.164, 11.379], [8.216, 1.432, 10.826], [10.486, 3.377, 11.945], [9.321, 4.321, 11.343], [1.067, 7.786, 11.911], [2.022, 5.938, 6.027], [6.277, 7.185, 8.045], [9.148, 9.51, 11.152], [3.202, 4.806, 6.061], [3.911, 0.792, 6.73], [8.727, 9.536, 7.242], [6.462, 2.824, 9.568], [3.847, 7.892, 7.796], [9.576, 1.284, 15.621], [3.892, 2.138, 5.772], [4.679, 3.568, 7.784], [0.535, 7.675, 8.13], [0.061, 2.708, 6.321], [7.851, 3.753, 11.922], [7.195, 4.681, 5.823], [7.486, 8.92, 6.41], [1.434, 8.998, 8.374], [0.747, 5.16, 5.31], [9.627, 8.266, 14.149], [3.81, 9.864, 5.95], [0.034, 7.079, 9.535], [0.248, 2.142, 14.913], [6.082, 8.247, 12.542], [3.018, 1.83, 12.222], [7.202, 4.192, 7.361], [10.064, 4.243, 5.972], [9.828, 5.833, 11.755], [3.43, 5.687, 11.104], [5.148, 2.332, 8.713], [7.341, 6.294, 5.762], [0.371, 0.977, 8.577], [4.227, 2.636, 11.456], [2.132, 0.146, 10.312], [2.702, 7.331, 5.438], [9.688, 4.899, 7.423], [8.979, 2.593, 8.397], [5.714, 4.137, 5.345], [1.859, 5.6, 10.695], [3.898, 4.192, 11.618], [8.752, 4.618, 9.805], [9.943, 1.676, 7.445], [3.59, 6.616, 12.42], [5.21, 1.019, 7.726], [6.532, 10.187, 10.818], [9.965, 0.864, 23.848], [9.946, 9.666, 20.167], [4.535, 1.673, 18.039], [1.216, 3.258, 21.832], [2.969, 4.675, 22.313], [1.216, 2.012, 23.42], [8.222, 7.257, 23.423], [8.32, 3.221, 19.74], [6.468, 4.676, 22.312], [10.06, 0.406, 18.32], [4.888, 4.274, 18.162], [8.227, 8.315, 19.656], [9.917, 1.921, 19.647], [4.759, 9.766, 15.736], [6.499, 7.148, 20.123], [8.227, 8.506, 21.84], [9.977, 4.375, 20.229], [1.218, 5.785, 22.032], [9.969, 9.921, 22.326], [1.22, 8.507, 21.839], [2.948, 0.401, 18.525], [2.843, 10.316, 16.349], [9.972, 8.553, 23.802], [2.967, 8.555, 23.796], [8.217, 2.01, 23.418], [2.966, 3.307, 23.788], [6.632, 8.706, 15.136], [6.375, 0.373, 18.381], [9.966, 3.306, 23.793], [4.717, 0.537, 22.029], [1.089, 4.697, 18.171], [6.39, 9.651, 20.102], [3.023, 4.397, 20.06], [10.014, 7.133, 19.502], [4.692, 8.221, 19.688], [1.185, 3.221, 19.591], [4.719, 5.789, 22.024], [8.22, 9.88, 18.252], [6.465, 3.306, 23.784], [1.366, 1.663, 17.917], [2.966, 9.923, 22.322], [6.482, 5.741, 18.677], [2.972, 6.112, 23.841], [6.458, 4.4, 20.239], [8.22, 0.533, 22.033], [2.887, 1.9, 19.94], [4.338, 8.096, 14.532], [7.971, 7.016, 18.039], [2.967, 0.867, 23.844], [8.4, 0.813, 14.605], [1.215, 0.535, 22.035], [4.715, 3.263, 21.829], [6.467, 9.924, 22.321], [8.101, 4.454, 18.188], [6.469, 6.113, 23.84], [4.866, 6.848, 18.189], [8.223, 3.257, 21.831], [8.22, 5.786, 22.029], [9.778, 5.813, 17.708], [4.666, 2.993, 19.706], [4.716, 2.013, 23.414], [4.72, 7.259, 23.419], [9.968, 6.111, 23.845], [9.969, 4.672, 22.317], [4.866, 0.527, 14.311], [1.219, 7.258, 23.424], [6.329, 0.487, 16.393], [6.47, 8.555, 23.793], [3.04, 9.653, 20.172], [4.718, 8.511, 21.837], [6.465, 0.866, 23.842], [1.12, 8.256, 19.801], [1.251, 8.897, 16.225], [1.644, 10.167, 12.906], [6.182, 6.163, 14.316], [0.29, 7.22, 16.77], [1.852, 1.496, 15.906], [6.653, 1.96, 19.546], [4.366, 3.476, 16.196], [7.394, 4.928, 15.074], [2.769, 7.184, 19.501], [10.347, 9.166, 12.545], [9.158, 5.416, 15.768], [2.642, 8.349, 12.991], [1.871, 7.666, 14.744], [4.008, 9.796, 11.939], [3.107, 6.138, 14.507], [3.496, 5.289, 16.248], [6.186, 3.372, 15.315], [1.39, 5.121, 14.033], [3.146, 5.587, 18.252], [2.935, 2.816, 15.04], [9.067, 1.8, 17.073], [6.473, 1.543, 14.62], [1.305, 3.264, 13.518], [4.726, 9.581, 18.09], [8.468, 9.318, 15.216], [1.21, 9.555, 18.258], [0.026, 6.63, 14.729]]}, "structure_after_r2SCAN": {"cell_angstrom": [10.5, 10.5, 29.0], "elements": "O O O Si O O Si O O Si Si Si O O Si Si O Si O Si O Si Si Si O O Si O Si O O O Si Si O O Si O O Si O O Si O O O O O O O O O O Si O Si Si O O Si O O O O O O O O Si O O O O O O O Hf Hf Hf Hf Hf Hf O Hf O Hf O O O O Hf O Hf O O O Hf O O Hf O O O O O O Hf Hf O O O O Hf Hf O O O O O O O O O O Hf O O O O O Hf Hf Hf Hf O Hf O Hf O O O O O Hf Mg O O O Mg O Sc Mg O Mg O Mg O O Sc O O O Sc O O Sc Sc O Mg O Sc", "tags": "100100001000001110111101111100100010100001000010111100110001100001110101211222212111111212221122221122111111212121212111212221212211222212121221111111111111111111111111111", "positions_angstrom": [[10.324, 10.456, 15.816], [1.394, 6.51, 7.41], [8.62, 4.161, 5.152], [0.557, 6.587, 10.942], [8.257, 10.079, 8.692], [5.277, 7.773, 5.624], [3.845, 8.242, 6.192], [9.301, 0.424, 6.591], [4.988, 8.4, 10.024], [4.896, 7.31, 8.903], [1.675, 0.043, 8.778], [8.517, 4.153, 8.28], [9.757, 8.275, 7.324], [2.667, 0.768, 7.741], [8.099, 10.375, 10.313], [7.11, 2.595, 11.036], [5.747, 2.314, 11.991], [6.628, 7.547, 6.478], [4.322, 5.983, 9.659], [2.658, 0.272, 11.802], [4.093, 2.085, 9.912], [5.909, 7.62, 13.905], [4.367, 3.67, 6.195], [5.439, 9.19, 11.315], [8.208, 1.458, 10.816], [10.496, 3.347, 11.737], [9.318, 4.322, 11.29], [1.02, 7.79, 11.868], [2.022, 5.938, 6.027], [6.277, 7.185, 8.045], [9.107, 9.528, 11.144], [3.202, 4.806, 6.061], [3.911, 0.792, 6.73], [8.727, 9.536, 7.242], [6.453, 2.854, 9.561], [3.847, 7.892, 7.796], [9.488, 1.333, 15.311], [3.892, 2.138, 5.772], [4.679, 3.568, 7.784], [0.535, 7.675, 8.13], [0.061, 2.708, 6.321], [7.86, 3.765, 11.935], [7.195, 4.681, 5.823], [7.486, 8.92, 6.41], [1.434, 8.998, 8.374], [0.747, 5.16, 5.31], [9.668, 8.338, 14.098], [3.81, 9.864, 5.95], [-0.012, 7.072, 9.515], [0.124, 2.252, 14.639], [6.133, 8.255, 12.418], [3.004, 1.843, 12.156], [7.202, 4.192, 7.361], [10.064, 4.243, 5.972], [9.824, 5.824, 11.758], [3.408, 5.673, 10.985], [5.148, 2.332, 8.713], [7.341, 6.294, 5.762], [0.371, 0.977, 8.577], [4.218, 2.646, 11.416], [2.094, 0.145, 10.314], [2.702, 7.331, 5.438], [9.688, 4.899, 7.423], [8.979, 2.593, 8.397], [5.714, 4.137, 5.345], [1.83, 5.6, 10.601], [3.863, 4.196, 11.564], [8.689, 4.653, 9.796], [9.943, 1.676, 7.445], [3.606, 6.662, 12.227], [5.21, 1.019, 7.726], [6.494, 10.256, 10.764], [9.93, 0.815, 23.382], [9.895, 9.614, 19.717], [4.492, 1.657, 17.57], [1.18, 3.208, 21.366], [2.933, 4.626, 21.847], [1.18, 1.963, 22.954], [8.186, 7.208, 22.957], [8.28, 3.175, 19.266], [6.432, 4.627, 21.846], [10.031, 0.368, 17.963], [4.874, 4.237, 17.752], [8.186, 8.24, 19.203], [9.884, 1.874, 19.279], [4.729, 9.738, 15.436], [6.45, 7.1, 19.664], [8.192, 8.457, 21.374], [9.921, 4.35, 19.738], [1.182, 5.736, 21.566], [9.933, 9.872, 21.86], [1.184, 8.457, 21.374], [2.911, 0.364, 18.108], [2.804, 10.27, 15.994], [9.936, 8.504, 23.336], [2.932, 8.506, 23.33], [8.182, 1.961, 22.952], [2.93, 3.258, 23.322], [6.609, 8.597, 15.002], [6.394, 0.332, 17.959], [9.931, 3.257, 23.327], [4.681, 0.487, 21.563], [1.079, 4.62, 17.749], [6.394, 9.603, 19.657], [2.994, 4.348, 19.62], [9.953, 7.064, 19.142], [4.649, 8.172, 19.237], [1.157, 3.156, 19.154], [4.683, 5.74, 21.559], [8.208, 9.772, 17.744], [6.429, 3.257, 23.318], [1.306, 1.626, 17.55], [2.93, 9.874, 21.856], [6.435, 5.703, 18.209], [2.936, 6.063, 23.375], [6.44, 4.367, 19.779], [8.184, 0.484, 21.568], [2.881, 1.851, 19.522], [4.34, 8.032, 14.313], [7.956, 6.957, 17.605], [2.931, 0.817, 23.378], [8.37, 0.77, 14.288], [1.179, 0.485, 21.569], [4.679, 3.214, 21.363], [6.431, 9.875, 21.855], [8.037, 4.398, 17.716], [6.433, 6.064, 23.374], [4.814, 6.822, 17.73], [8.187, 3.208, 21.366], [8.184, 5.737, 21.563], [9.755, 5.725, 17.332], [4.651, 2.947, 19.264], [4.68, 1.963, 22.948], [4.685, 7.21, 22.953], [9.932, 6.062, 23.379], [9.933, 4.623, 21.851], [4.817, 0.481, 13.992], [1.183, 7.209, 22.958], [6.332, 0.452, 15.997], [6.434, 8.506, 23.327], [3.013, 9.601, 19.727], [4.683, 8.462, 21.371], [6.429, 0.817, 23.376], [1.071, 8.173, 19.347], [1.162, 8.865, 15.86], [1.655, 10.19, 12.896], [6.162, 6.074, 14.07], [0.294, 7.153, 16.499], [1.72, 1.363, 15.512], [6.61, 1.916, 19.12], [4.342, 3.314, 15.872], [7.413, 4.786, 14.683], [2.738, 7.135, 19.082], [10.344, 9.229, 12.5], [9.183, 5.348, 15.372], [2.657, 8.344, 12.844], [1.887, 7.606, 14.533], [3.984, 9.784, 11.848], [3.132, 6.104, 14.252], [3.472, 5.137, 15.897], [6.151, 3.279, 14.955], [1.437, 5.12, 13.731], [3.094, 5.526, 17.836], [2.848, 2.709, 14.751], [8.921, 1.765, 16.779], [6.445, 1.492, 14.206], [1.334, 3.261, 13.306], [4.719, 9.573, 17.688], [8.397, 9.315, 15.138], [1.17, 9.518, 17.857], [0.034, 6.598, 14.396]]}, "run_times": ["melt and quench of 2 cells with the learned potential PET-MAD, 64 runs (171 atoms): 2,186 to 6,576 s each on 4 vCPUs (AMD EPYC, Intel Xeon).", "r²SCAN relaxation, 127 runs (171 atoms): 106 to 808 s each on 16 vCPUs (AMD EPYC, Intel Xeon).", "HSE06 single point, 4 runs (171 atoms): 643 to 748 s each on 16 vCPUs (AMD EPYC)."]}